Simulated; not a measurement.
{"formula": "Eu3Y(PO4)4", "space_group": "Cm", "property": "electric field gradients and quadrupole couplings", "method": {"name": "r²SCAN", "program": "dft", "known_error": "In our tests on 74 crystals, none a known magnet or with a U, 83 quadrupole couplings lay typically 10% from the measured ones, but small ones can be far off, and in four salts with nearly degenerate d orbitals Fe's Mössbauer splittings were mostly 1.6 to 3 times too large."}, "notes": ["The gradients are for atoms at rest. Vzz is the tensor's principal value of largest size. A coupling is the size of eQVzz/h, for the isotope's tabulated quadrupole moment Q (Stone, IAEA, INDC(NDS)-0833, 2021). A site's number counts its element's sites in the structure's order.", "Spin–orbit coupling is left out, which can move the gradients at and beside Eu. In our tests it moved some heavy elements' by next to nothing, and Bi's in Bi₂Se₃ by over half.", "The gradients are those of the magnetic state, whose order, uneven filling of the orbitals or slight distortion can give a site a gradient or an asymmetry that the structure's symmetry forbids. Where it makes a site's atoms differ, the largest is given. An NQR line leaves out the hyperfine field of that order, which would split it.", "The remaining notes are on the crystal's structure and ground state.", "r²SCAN puts Eu's filled 4f levels too high, which narrows the gap of a compound of divalent Eu or closes it, and its volume can be 5% too small. It also binds trivalent Eu too weakly, by about 0.6 eV for each Eu atom beyond its usual error, in our test against measurement.", "Beside the open 4f shell of trivalent Ce, Eu or Yb, the gap in r²SCAN usually opens at the 4f levels, and was 4 to 8 times too narrow in our tests on five oxides.", "r²SCAN can choose the wrong magnetic order, or give one to a crystal that really has none."], "caution": "Some of these results are doubtful; see the notes after them.", "structure": {"cell": {"a": 9.292, "b": 7.007, "c": 9.293, "beta": 97.88}, "sites": [["Eu", "2a", 0, 0, 0], ["Eu", "2a", 0.1246, 0, 0.6234], ["Eu", "2a", 0.5, 0, 0.498], ["Y", "2a", 0.6235, 0, 0.1226], ["P", "2a", 0.2501, 0, 0.2455], ["P", "2a", 0.3756, 0, 0.8744], ["P", "2a", 0.7476, 0, 0.7503], ["P", "2a", 0.8716, 0, 0.3709], ["O", "2a", 0.2106, 0, 0.8813], ["O", "2a", 0.2401, 0, 0.4093], ["O", "2a", 0.3822, 0, 0.7093], ["O", "2a", 0.4142, 0, 0.2353], ["O", "2a", 0.7062, 0, 0.3769], ["O", "2a", 0.7376, 0, 0.9143], ["O", "2a", 0.8781, 0, 0.2057], ["O", "2a", 0.9114, 0, 0.7405], ["O", "4b", 0.1709, 0.1734, 0.1674], ["O", "4b", 0.1692, 0.3277, 0.6709], ["O", "4b", 0.449, 0.327, 0.4485], ["O", "4b", 0.4542, 0.1718, 0.9527]], "relaxed_in": "r²SCAN", "starting_structure": "a guess, made by putting other elements into another crystal's structure, and relaxing or resizing it with learned potentials"}, "values": {"sites": {"Eu1": {"Vzz_1e21_V_per_m2": null}, "Eu2": {"Vzz_1e21_V_per_m2": null}, "Eu3": {"Vzz_1e21_V_per_m2": null}, "Y": {"Vzz_1e21_V_per_m2": -4.39, "asymmetry": 0.51}, "P1": {"Vzz_1e21_V_per_m2": 0.8, "asymmetry": 0.78}, "P2": {"Vzz_1e21_V_per_m2": -1.08, "asymmetry": 0.33}, "P3": {"Vzz_1e21_V_per_m2": -0.85, "asymmetry": 0.81}, "P4": {"Vzz_1e21_V_per_m2": -1.0, "asymmetry": 0.64}, "O1": {"Vzz_1e21_V_per_m2": 8.27, "asymmetry": 0.26, "Vzz_axis": "along a (towards a neighbouring P)", "isotope": "17O", "quadrupole_coupling_size_MHz": 5.12, "highest_NQR_line_MHz": 1.52}, "O2": {"Vzz_1e21_V_per_m2": 8.8, "asymmetry": 0.13, "Vzz_axis": "along c (towards a neighbouring P)", "isotope": "17O", "quadrupole_coupling_size_MHz": 5.45, "highest_NQR_line_MHz": 1.63}, "O3": {"Vzz_1e21_V_per_m2": 8.28, "asymmetry": 0.26, "Vzz_axis": "along c (towards a neighbouring P)", "isotope": "17O", "quadrupole_coupling_size_MHz": 5.13, "highest_NQR_line_MHz": 1.52}, "O4": {"Vzz_1e21_V_per_m2": 9.07, "asymmetry": 0.1, "Vzz_axis": "along a (towards a neighbouring P)", "isotope": "17O", "quadrupole_coupling_size_MHz": 5.61, "highest_NQR_line_MHz": 1.68}, "O5": {"Vzz_1e21_V_per_m2": 8.58, "asymmetry": 0.1, "Vzz_axis": "along a (towards a neighbouring P)", "isotope": "17O", "quadrupole_coupling_size_MHz": 5.31, "highest_NQR_line_MHz": 1.59}, "O6": {"Vzz_1e21_V_per_m2": 8.94, "asymmetry": 0.09, "Vzz_axis": "along c (towards a neighbouring P)", "isotope": "17O", "quadrupole_coupling_size_MHz": 5.54, "highest_NQR_line_MHz": 1.66}, "O7": {"Vzz_1e21_V_per_m2": 8.57, "asymmetry": 0.1, "Vzz_axis": "along c (towards a neighbouring P)", "isotope": "17O", "quadrupole_coupling_size_MHz": 5.31, "highest_NQR_line_MHz": 1.59}, "O8": {"Vzz_1e21_V_per_m2": 8.69, "asymmetry": 0.11, "Vzz_axis": "along a (towards a neighbouring P)", "isotope": "17O", "quadrupole_coupling_size_MHz": 5.38, "highest_NQR_line_MHz": 1.61}, "O9": {"Vzz_1e21_V_per_m2": 8.76, "asymmetry": 0.32, "Vzz_axis": "towards a neighbouring P", "isotope": "17O", "quadrupole_coupling_size_MHz": 5.43, "highest_NQR_line_MHz": 1.6}, "O10": {"Vzz_1e21_V_per_m2": 8.29, "asymmetry": 0.26, "Vzz_axis": "towards a neighbouring P", "isotope": "17O", "quadrupole_coupling_size_MHz": 5.13, "highest_NQR_line_MHz": 1.52}, "O11": {"Vzz_1e21_V_per_m2": 8.72, "asymmetry": 0.14, "Vzz_axis": "towards a neighbouring P", "isotope": "17O", "quadrupole_coupling_size_MHz": 5.4, "highest_NQR_line_MHz": 1.61}, "O12": {"Vzz_1e21_V_per_m2": 8.65, "asymmetry": 0.17, "Vzz_axis": "towards a neighbouring P", "isotope": "17O", "quadrupole_coupling_size_MHz": 5.36, "highest_NQR_line_MHz": 1.6}}}, "ground_state": {"method": "r²SCAN", "program": "dft", "energy_above_hull_meV_per_atom": 5, "magnetic_order": "ferromagnetic", "kind_of_order_is_decided_in_this_method": false}, "notes_on_the_results": {"notes": ["In 10²¹ V/m², Vzz comes out as +3.74 (asymmetry 0.91) at Eu1, +5.41 (asymmetry 0.32) at Eu2 and +4.55 (asymmetry 0.58) at Eu3. That isn't given as a value, since the f shell isn't half full, and this calculation can't be relied on for which of its orbitals are filled.", "By Löwdin's projections, O2's p orbital along the axis of Vzz holds 1.54 electrons, and the two across it 1.76 each on average; O4's p orbital along the axis of Vzz holds 1.55 electrons, and the two across it 1.77 each on average; O6's p orbital along the axis of Vzz holds 1.55 electrons, and the two across it 1.76 each on average. These counts move charge from anions to cations, so they compare only between sites with like neighbours, and to about 0.03 electron. In our tests such counts followed large changes of a gradient, but not always those of about 10%.", "Where the asymmetry is near 1, Vzz's sign and axis say little.", "The remaining notes are on the crystal's structure and ground state.", "Its Eu has a moment of about 6 μB, which marks it as trivalent, or nearly so. The real trivalent ion has no moment in its ground state, since its orbital moment, which is left out here, cancels its spin. r²SCAN also puts its one empty majority-spin 4f level at or just above the Fermi level, which closes any real gap or makes it far too narrow.", "The magnetic order is undecided, since the lowest states are too close to rank with confidence."]}, "run_times": {"this_property": ["r²SCAN single point with electric field gradients, 3 runs (24 atoms, 128 k-points, spin-polarised): 5.3 to 10 min each on 16 vCPUs (Intel Xeon), summing to 22 min.", "r²SCAN single point (24 atoms, 128 k-points, spin-polarised): 6.5 min on 16 vCPUs (Intel Xeon).", "Together these used 7.5 vCPU-hours."]}}